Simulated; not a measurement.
{"formula": "CeCoCd", "space_group": "Cmcm", "property": "plasma frequency and Fermi velocity", "method": {"name": "r²SCAN", "program": "The DFT code and BoltzTraP2 26.3.1", "known_error": "In our tests on 28 metals, its plasma frequencies missed the measured ones by 13% in the median and were mostly too high, most of all in the magnets Fe and FeSn, at 1.7 and 2.6 times the measured."}, "notes": ["BoltzTraP2 interpolated the bands from 307 irreducible k-points. The sums over the Fermi surface are at 300 K, without spin–orbit coupling. The plasma frequency is Drude's, unscreened. All electrons are taken to have one mean free path λ, which isn't calculated. Correlations that make electrons heavier are left out.", "Where Ce's 4f states lie at the Fermi level, their correlation can make the real velocity and plasma frequency far lower.", "The remaining notes are on the crystal's structure and ground state.", "r²SCAN leaves the 4f electron of trivalent Ce at the Fermi level, which can make an insulator a metal. A partly filled 4f shell has several states in r²SCAN, and a calculation can end in one that is up to 0.1 eV per atom above the lowest. r²SCAN puts the magnetic metals Cr, Fe and Co too low in energy beside many of their compounds, so one that has been made can seem unstable, most of all where that element is among its competing phases."], "structure": {"cell": {"a": 3.587, "b": 17.847, "c": 3.72}, "sites": [["Ce", "4c", 0, 0.0852, 0.25], ["Co", "4c", 0, 0.442, 0.25], ["Cd", "4c", 0, 0.2914, 0.25]], "relaxed_in": "r²SCAN", "starting_structure": "a calculated one from the Alexandria database"}, "values": {"plasma_frequency_eV": 3.6, "rms_fermi_velocity_1e5_m_per_s": 4.09, "resistivity_times_mean_free_path_1e-16_ohm_m2": 16.3, "lowest_plasma_frequency_eV": 1.36, "highest_plasma_frequency_eV": 4.4, "resistivity_times_mean_free_path_along_best_axis_1e-16_ohm_m2": 10.8, "resistivity_times_mean_free_path_along_worst_axis_1e-16_ohm_m2": 105}, "ground_state": {"method": "r²SCAN", "program": "dft", "energy_above_hull_meV_per_atom": 72, "magnetic_order": "none"}, "notes_on_the_results": {"notes": ["The plasma frequency is 4.40 eV along a, 4.21 along c and 1.36 along b, with a root mean square of 3.60. On their own k-mesh, these sums have 0.59 states per eV and atom at the Fermi level.", "The resistivity times λ is 10.8 × 10⁻¹⁶ Ω m² along c, 12.1 along a and 105 along b, with a harmonic mean of 16.3."]}, "run_times": {"this_property": ["r²SCAN single point with band energies (6 atoms, 432 k-points, bands at 125 k-points): 23 s on 4 vCPUs (Intel Xeon).", "r²SCAN single point with band energies, 2 runs (6 atoms, 432 k-points): 9 s (bands at 320 k-points) and 12 s (bands at 307 k-points) on 16 vCPUs (Intel Xeon).", "BoltzTraP2, band interpolation and Boltzmann transport, 2 runs (6 atoms, 6 bands): 4 s (125 irreducible k-points) and 5 s (307 irreducible k-points) on 4 vCPUs (Intel Xeon).", "Together these used 7.7 vCPU-minutes."]}}